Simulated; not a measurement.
{"formula": "C24H16Cu2FeI4N8", "space_group": "P-1", "property": "electric field gradients and quadrupole couplings", "method": {"name": "r²SCAN+rVV10", "program": "dft", "known_error": "In our tests on 74 crystals, 83 quadrupole couplings of various elements lay typically 10% from the measured ones, and within 25% four times in five, though small ones can be far off."}, "notes": ["The gradients are for atoms at rest. Vzz is the tensor's principal value of largest size. A coupling is the size of eQVzz/h, for the isotope's tabulated quadrupole moment Q (Stone, IAEA, INDC(NDS)-0833, 2021). A site's number counts its element's sites in the structure's order.", "Spin–orbit coupling is left out, which can move the gradients at and beside I. In our tests it moved some heavy elements' by next to nothing, and Bi's in Bi₂Se₃ by over half.", "Our tests had no ²H, and no ¹⁴N in a molecule. Where water or a CH₃, NH₃ or NH₄ group turns, a measured coupling is an average, and can be far smaller.", "The remaining notes are on the crystal's structure and ground state.", "r²SCAN+rVV10 puts Cu's and Ag's filled d levels too high, so such a compound's gap is typically 0.6 to 1.1 eV too narrow, and can close."], "caution": "Some of these results are doubtful; see the notes after them.", "values": {"sites": {"Cu": {"Vzz_1e21_V_per_m2": 14.8, "asymmetry": 0.37, "Vzz_axis": "at 86° to its shortest bond (to C)", "isotope": "63Cu", "quadrupole_coupling_size_MHz": 78.6, "highest_NQR_line_MHz": 40.2}, "Fe": {"Vzz_1e21_V_per_m2": 3.35, "asymmetry": 0.45}, "C1": {"Vzz_1e21_V_per_m2": 3.01, "asymmetry": 0.03}, "C2": {"Vzz_1e21_V_per_m2": -2.9, "asymmetry": 0.99}, "C3": {"Vzz_1e21_V_per_m2": 3.41, "asymmetry": 0.14}, "C4": {"Vzz_1e21_V_per_m2": -2.69, "asymmetry": 0.97}, "C5": {"Vzz_1e21_V_per_m2": -2.88, "asymmetry": 0.21}, "C6": {"Vzz_1e21_V_per_m2": -5.56, "asymmetry": 0.02}, "C7": {"Vzz_1e21_V_per_m2": -5.65, "asymmetry": 0.01}, "C8": {"Vzz_1e21_V_per_m2": -2.98, "asymmetry": 0.18}, "C9": {"Vzz_1e21_V_per_m2": 2.67, "asymmetry": 0.94}, "C10": {"Vzz_1e21_V_per_m2": 2.54, "asymmetry": 0.92}, "C11": {"Vzz_1e21_V_per_m2": 3.39, "asymmetry": 0.16}, "C12": {"Vzz_1e21_V_per_m2": 3.56, "asymmetry": 0.18}, "N1": {"Vzz_1e21_V_per_m2": -5.73, "asymmetry": 0.17, "isotope": "14N", "quadrupole_coupling_size_MHz": 2.83, "highest_NQR_line_MHz": 2.25}, "N2": {"Vzz_1e21_V_per_m2": -5.19, "asymmetry": 0.22, "isotope": "14N", "quadrupole_coupling_size_MHz": 2.56, "highest_NQR_line_MHz": 2.07}, "N3": {"Vzz_1e21_V_per_m2": -5.47, "asymmetry": 0.24, "isotope": "14N", "quadrupole_coupling_size_MHz": 2.7, "highest_NQR_line_MHz": 2.19}, "N4": {"Vzz_1e21_V_per_m2": -6.75, "asymmetry": 0.22, "isotope": "14N", "quadrupole_coupling_size_MHz": 3.33, "highest_NQR_line_MHz": 2.68}, "H1": {"Vzz_1e21_V_per_m2": 2.81, "asymmetry": 0.06, "isotope": "2H", "quadrupole_coupling_size_MHz": 0.194, "highest_NQR_line_MHz": 0.148}, "H2": {"Vzz_1e21_V_per_m2": 2.85, "asymmetry": 0.06, "isotope": "2H", "quadrupole_coupling_size_MHz": 0.197, "highest_NQR_line_MHz": 0.15}, "H3": {"Vzz_1e21_V_per_m2": 2.86, "asymmetry": 0.07, "isotope": "2H", "quadrupole_coupling_size_MHz": 0.197, "highest_NQR_line_MHz": 0.152}, "H4": {"Vzz_1e21_V_per_m2": 2.83, "asymmetry": 0.08, "isotope": "2H", "quadrupole_coupling_size_MHz": 0.195, "highest_NQR_line_MHz": 0.15}, "H5": {"Vzz_1e21_V_per_m2": 2.8, "asymmetry": 0.07, "isotope": "2H", "quadrupole_coupling_size_MHz": 0.194, "highest_NQR_line_MHz": 0.149}, "H6": {"Vzz_1e21_V_per_m2": 2.77, "asymmetry": 0.09, "isotope": "2H", "quadrupole_coupling_size_MHz": 0.191, "highest_NQR_line_MHz": 0.148}, "H7": {"Vzz_1e21_V_per_m2": 2.8, "asymmetry": 0.05, "isotope": "2H", "quadrupole_coupling_size_MHz": 0.194, "highest_NQR_line_MHz": 0.148}, "H8": {"Vzz_1e21_V_per_m2": 2.82, "asymmetry": 0.05, "isotope": "2H", "quadrupole_coupling_size_MHz": 0.195, "highest_NQR_line_MHz": 0.148}, "I1": {"Vzz_1e21_V_per_m2": 114, "asymmetry": 0.05, "isotope": "127I", "quadrupole_coupling_size_MHz": 1889, "highest_NQR_line_MHz": 566}, "I2": {"Vzz_1e21_V_per_m2": 111, "asymmetry": 0.11, "isotope": "127I", "quadrupole_coupling_size_MHz": 1847, "highest_NQR_line_MHz": 553}}}, "structure": {"cell": {"a": 7.878, "b": 8.448, "c": 10.18, "alpha": 91.17, "beta": 91.51, "gamma": 92.11}, "sites": [["Cu", "2i", 0.487, 0.7226, 0.8223], ["Fe", "1a", 0, 0, 0], ["C", "2i", 0.0186, 0.5608, 0.1961], ["C", "2i", 0.0287, 0.6818, 0.1067], ["C", "2i", 0.0365, 0.4071, 0.6783], ["C", "2i", 0.0592, 0.1355, 0.7405], ["C", "2i", 0.0754, 0.2523, 0.6471], ["C", "2i", 0.2889, 0.8212, 0.8732], ["C", "2i", 0.2935, 0.1823, 0.1465], ["C", "2i", 0.4197, 0.7176, 0.3635], ["C", "2i", 0.4427, 0.3728, 0.8661], ["C", "2i", 0.4363, 0.5596, 0.3291], ["C", "2i", 0.4622, 0.2127, 0.8404], ["C", "2i", 0.4681, 0.8349, 0.2773], ["N", "2i", 0.0096, 0.1681, 0.8633], ["N", "2i", 0.1762, 0.8902, 0.916], ["N", "2i", 0.172, 0.1173, 0.1003], ["N", "2i", 0.4948, 0.486, 0.784], ["H", "2i", 0.0542, 0.4421, 0.1684], ["H", "2i", 0.0491, 0.5007, 0.6078], ["H", "2i", 0.0703, 0.661, 0.0079], ["H", "2i", 0.0881, 0.0139, 0.7191], ["H", "2i", 0.3826, 0.4125, 0.9549], ["H", "2i", 0.3937, 0.4663, 0.3931], ["H", "2i", 0.4204, 0.126, 0.9106], ["H", "2i", 0.4541, 0.9595, 0.3001], ["I", "2i", 0.1602, 0.199, 0.4583], ["I", "2i", 0.3315, 0.7688, 0.552]], "relaxed_in": "r²SCAN+rVV10", "starting_structure": "a measured one from the Crystallography Open Database"}, "ground_state": {"method": "r²SCAN+rVV10", "program": "dft", "energy_above_hull_meV_per_atom": 332, "magnetic_order": "none"}, "notes_on_the_results": {"notes": ["By Löwdin's projections, Cu's d orbitals hold 9.66 electrons, and dxy + dx²−y² − (dxz + dyz)/2 − dz² is −0.10, with z along the axis of Vzz. These counts move charge from anions to cations, so they compare only between sites with like neighbours, and to about 0.03 electron. A positive imbalance makes Vzz more positive, but uneven p orbitals, which aren't counted, often outweigh it.", "Where the asymmetry is near 1, Vzz's sign and axis say little.", "The remaining notes are on the crystal's structure and ground state.", "Its volume ends 10% smaller and its cell's a ends 6% shorter than in the measured structure from which it began. The calculation leaves out thermal and zero-point expansion.", "An atom of Fe has a shortest bond of 1.91 Å, against 2.17 in the starting structure. So it may have ended in a lower spin state than the real crystal's, and then the structure, moments and gap aren't the real one's."]}, "run_times": {"this_property": ["r²SCAN+rVV10 single point with electric field gradients (55 atoms, 60 k-points): 40 s on 16 vCPUs (AMD EPYC).", "r²SCAN+rVV10 single point (55 atoms, 60 k-points): 64 s on 16 vCPUs (AMD EPYC).", "Together these used 28 vCPU-minutes."]}}